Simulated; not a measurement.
{"formula": "CuInGeSe4", "space_group": "I-4", "property": "Bader charges", "method": {"name": "r²SCAN+rVV10, with Bader's analysis of the density", "program": "our DFT code", "known_error": "In our tests on over 100 crystals, our DFT code's and VASP's mean charges of an element differed by 0.01 e in the median, and by about 0.3 e at most, in perchlorates, where our DFT code's match a calculation with all the electrons."}, "notes": ["A Bader charge is not an oxidation state: in a salt it's usually smaller, and in an alloy it also counts how the atoms share the space.", "Our own script averages the atoms' charges, and gives any maximum of the density on a bond between two like atoms of a non-metal or metalloid to those atoms.", "The remaining notes are on the crystal's structure and ground state.", "r²SCAN+rVV10 puts Cu's and Ag's filled d levels too high, so such a compound's gap is typically 0.6 to 1.1 eV too narrow, and can close."], "structure": {"cell": {"a": 5.744, "c": 10.655}, "sites": [["Cu", "2a", 0, 0, 0], ["In", "2b", 0, 0, 0.5], ["Ge", "2c", 0, 0.5, 0.25], ["Se", "8g", 0.2372, 0.232, 0.137]], "relaxed_in": "r²SCAN+rVV10", "starting_structure": "a calculated one from the Materials Project"}, "values": {"mean_charges_e": {"Cu": 0.42, "In": 1.11, "Ge": 0.99, "Se": -0.63}, "mean_basin_volumes_Å3": {"Cu": 15.3, "In": 20.8, "Ge": 16.0, "Se": 30.9}}, "ground_state": {"method": "r²SCAN+rVV10", "program": "our DFT code", "energy_above_hull_meV_per_atom": 0, "magnetic_order": "none"}, "run_times": {"this_property": ["Our DFT code, r²SCAN+rVV10 single point with Bader charges (7 atoms, 245 k-points): 28 s on 4 vCPUs (AMD EPYC)."]}}